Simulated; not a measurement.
{"formula": "Li2BeBr4", "space_group": "I-42m", "property": "relaxed structure and formation energy", "method": {"name": "r²SCAN+rVV10", "program": "dft"}, "notes": ["A learned potential took the relaxation's first steps, and DFT finished it. No distortion of lower symmetry was looked for, except any that an order of spins or orbitals brings, so the crystal may be unstable against one.", "The hull is built from a list of measured and predicted phases of these elements, in the same method. Most of those were relaxed by a learned potential and then loosely by DFT, which in a few left the potential's cell as it was.", "The formation energy is relative to bcc Li, hcp Be and solid Br₂.", "The gap of a halide in r²SCAN+rVV10 is typically 25 to 35% too narrow, by our tests."], "values": {"formation_energy_eV_per_atom": -1.469, "energy_above_hull_meV_per_atom": 17, "cohesive_energy_eV_per_atom": 3.33, "band_gap_eV": 5.76, "gap_is_direct": false, "least_direct_gap_eV": 5.82, "density_g_per_cm3": 3.21, "volume_Å3_per_atom": 25.34, "magnetic_order": "none", "dimensions_of_bonding": 3, "is_polar": false, "nearest_neighbours_Å": {"Be–Br": 2.19, "Li–Br": 2.51}, "neighbours": {"Li": "4 Br at 2.51 Å [LiBr₄ tetrahedron]", "Be": "4 Br at 2.19 Å [BeBr₄ tetrahedron, angles 107 to 114°]", "Br": "1 Be at 2.19 Å and 2 Li at 2.51 Å"}, "shortest_distances_of_other_pairs_Å": {"Li–Be": 3.91}, "lowest_mixture_of_other_formulas": [{"formula": "LiBr", "space_group": "Fm-3m", "share_of_atoms": 0.571, "formation_energy_eV_per_atom": -1.736, "structure_is_from": "the Materials Project"}, {"formula": "BeBr2", "space_group": "Ibam", "share_of_atoms": 0.429, "formation_energy_eV_per_atom": -1.137, "structure_is_from": "the Materials Project"}], "energy_above_that_mixture_meV_per_atom": 10}, "structure": {"cell": {"a": 5.86, "c": 10.327}, "sites": [["Li", "4d", 0, 0.5, 0.25], ["Be", "2a", 0, 0, 0], ["Br", "8i", 0.2225, 0.2225, 0.1151]], "relaxed_in": "r²SCAN+rVV10", "before_relaxation": {"source": "a calculated one from the Alexandria database", "space_group": "I-42m", "cell": {"a": 6.08, "c": 10.351}, "sites": [["Li", "4d", 0, 0.5, 0.25], ["Be", "2a", 0, 0, 0], ["Br", "8i", 0.2138, 0.2138, 0.1175]]}}, "notes_on_the_results": {"notes": ["Through its 4 Br, Li shares corners with 4 Li (Li–Br–Li 111°) and 4 Be. Through its 4 Br, Be shares corners with 8 Li.", "The crystal lies 17 meV per atom above another structure of this formula, one built by analogy in space group Pnma. That structure has a formation energy of −1.486 eV per atom and 22.5 Å³ per atom, and is listed with 28 atoms in its primitive cell. On its own mesh of k-points, that structure's gap is 5.8 eV in r²SCAN+rVV10.", "No moments survive from a start with parallel spins.", "The band gap is indirect, from a point near k = (0.53, 0, 0) to Γ. The least direct gap lies at Γ. Here k is in the reciprocal axes of the conventional cell."], "on_the_method": {"known_error": "On compounds with a large volume per atom in our tests, it missed measured formation enthalpies by 0.06 eV per atom and volumes by 1.7% on average. Its competing phases and elements may have used any of our builds. Put on one zero, their energies agreed within 0.13 meV per atom in nine of ten, but about one magnetic run in fifty ended in another state."}}, "run_times": {"relaxation_and_ground_state": ["The learned potential PET-MAD, first guess at the structure, which DFT may not use (7 atoms): 8 s on 4 vCPUs (AMD EPYC).", "r²SCAN+rVV10 single point, 2 runs (7 atoms): 12 s (245 k-points) and 14 s (75 k-points, spin-polarised) on 4 vCPUs (Intel Xeon).", "r²SCAN+rVV10 relaxation (7 atoms, 75 k-points, 6 steps): 7 s on 4 vCPUs (Intel Xeon).", "r²SCAN+rVV10 single point with band energies, 2 runs (7 atoms, 75 k-points): 6 s (bands at 16 k-points) and 18 s (bands at 39 k-points) on 4 vCPUs (Intel Xeon).", "Together these used 4.3 vCPU-minutes."]}}